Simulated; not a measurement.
{"formula": "GeV4Se4S4", "space_group": "F-43m", "property": "piezoelectric response", "method": {"name": "r²SCAN+U (U = 1 eV on V), from the Berry phases and stresses of strained cells, the Born charges and the vibrations at Γ, at 0 K, with those charges from Berry phases, and with the electronic permittivity in PBEsol+U (U = 2.4 eV on V), in its magnetic order", "program": "dft", "known_error": "In our tests of r²SCAN on three crystals like wurtzite, d₃₃ was 2 to 20% from the measured one, and a soft crystal's coefficients, or those whose electrons' and atoms' parts largely cancel, can be much further off; none of those tests was on a magnet or was in r²SCAN+U."}, "notes": ["The coefficients are the independent ones of one domain, in Voigt's notation, with x along a and y in the plane of a and b. e is for a held strain, and d for a free crystal. Both change sign in the inverted crystal.", "The remaining notes are on the crystal's structure and ground state.", "r²SCAN can choose the wrong magnetic order, or give one to a crystal that really has none."], "caution": "Some of these results are doubtful; see the notes after them.", "values": {"largest_longitudinal_e_C_per_m2": null, "largest_longitudinal_d_pC_per_N": null, "largest_shear_d_pC_per_N": null, "size_of_hydrostatic_d_pC_per_N": null, "largest_longitudinal_g_mV_m_per_N": null, "largest_thickness_coupling_k2_percent": null, "largest_shear_thickness_coupling_k2_percent": null, "largest_clamped_film_e31f_C_per_m2": null, "largest_harvesting_figure_GPa": null, "e_C_per_m2": null, "d_pC_per_N": null}, "structure": {"cell": {"a": 10.149}, "sites": [["Ge", "4a", 0, 0, 0], ["V", "16e", 0.3968, 0.3968, 0.3968], ["Se", "16e", 0.1358, 0.1358, 0.1358], ["S", "16e", 0.6225, 0.6225, 0.6225]], "relaxed_in": "r²SCAN", "starting_structure": "a calculated one from the Open Quantum Materials Database"}, "ground_state": {"method": "r²SCAN", "program": "dft", "energy_above_hull_meV_per_atom": 9, "magnetic_order": "antiferromagnetic", "kind_of_order_is_decided_in_this_method": false}, "notes_on_the_results": {"notes": ["In r²SCAN the gap is under 0.3 eV, so the crystal was relaxed again in r²SCAN+U, with a U of 1 eV on V. These results are for that crystal, and the structure that is given is the one from which it began. The new cell is 3.1% larger, with the space group C2, and its gap on the k-mesh is 0.41 eV. Any axes, sites and symmetries in these results are that group's.", "The numbers that follow are only as calculated, and are too unsure to count as results. In PBEsol+U the least direct gap is only 0.20 eV, under our limit of 0.3 eV, below which the response to a field may not be converged.", "Perturbation theory here doesn't take r²SCAN with spin, so the electronic permittivity, on which k² and g rest in part, is PBEsol+U's. HSE06 gave no electronic permittivity. The response to a field didn't converge with the k-points of our usual mesh, and no finer one was run. So PBEsol stood in for HSE06, with a U of 2.4 eV on V. In our tests PBEsol+U's value was 8 to 34% above HSE06's in seven magnets, and 81% in one with a narrow gap, so it doesn't compare well with another crystal's in HSE06.", "Piezoelectric stress coefficients, with x along a and y in the plane of a and b: e₁₄ = 0.08, e₁₆ = 0.05, e₂₁ = 0.11, e₂₂ = 0.00, e₂₃ = −0.05, e₂₅ = 0.10, e₃₄ = −0.06 and e₃₆ = 0.11 C/m². Strain coefficients, for a free crystal, as calculated but too unsure to count: d₁₄ = 2.0, d₁₆ = 1.2, d₂₁ = 1.9, d₂₂ = −0.4, d₂₃ = −1.1, d₂₅ = 2.7, d₃₄ = −1.5 and d₃₆ = 2.5 pC/N.", "Elastic constants, with the atoms free and no field: C₁₁ = 84.2, C₁₂ = 37.9, C₁₃ = 30.3, C₂₂ = 86.2, C₂₃ = 32.2, C₃₃ = 86.8, C₄₄ = 39.4, C₅₅ = 38.5, C₆₆ = 44.2, C₁₅ = −0.8, C₂₅ = 0.4, C₃₅ = −1.1 and C₄₆ = 0.1 GPa.", "The longitudinal e is largest in size along (x, y, z) = (0.72, 0.58, 0.39), at +0.14 C/m². Of that, +0.19 comes from the electrons with the atoms held, and −0.05 from the atoms' shifts.", "A plate's most nearly longitudinal thickness vibration has a coupling k² of up to 0.1%, with the plate's normal along (x, y, z) = (0.74, 0.56, 0.38). Along it, the static permittivity with the cell held is 14.7, and the stiffness against stretching is 104 GPa. A shear thickness vibration's k² is up to 0.3%, with the normal along (x, y, z) = (0.24, 0.70, 0.67). Its motion is along (x, y, z) = (0.94, −0.08, −0.33), with an e of 0.13 C/m² in size and a stiffness at zero field of 38.8 GPa. The static permittivity along that normal is 16.0.", "In a film that its substrate holds in the plane, the transverse coefficient e₃₁,f, which is the charge on its faces for a stretch in the plane, is up to 0.16 C/m² in size, with the film's normal along b. With that normal, e₃₁,f is +0.16 C/m² for a stretch along (x, y, z) = (0.90, 0.00, 0.44), against −0.10 for one across that. Of the +0.16, +0.18 comes from the electrons with the atoms held, and −0.02 from the atoms' shifts. The harvesting figure e₃₁,f²/ε is up to 0.19 GPa, with the normal along b, where the film's relative permittivity is 14.8.", "In size, the largest longitudinal d is 1.8 pC/N, along (x, y, z) = (0.75, 0.55, 0.36). The largest voltage coefficient g of a plate with electrodes on its faces, which is d over the free crystal's permittivity, both along its normal, is 13.7 mV m/N, along (x, y, z) = (0.75, 0.55, 0.36). The largest shear coefficient of any cut is 4.0 pC/N in size, with the field along b, and the shear in the plane normal to the field. The hydrostatic coefficient, which is the polarisation that an equal pressure on all sides gives, is 0.4 pC/N in size. For a field along the polar axis, in whichever sense gives the larger result, the least of the three principal strain coefficients is −1.6 pC/N.", "A comparison in PBEsol, with a U of 2.4 eV on V, on the crystal relaxed again, gave no result. In PBEsol+U the least direct gap is only 0.16 eV, under our limit of 0.3 eV, below which the response to a field may not be converged. That relaxation, and any run in PBEsol with phonons or Berry phases, count in this record's times, but not in its values.", "The remaining notes are on the crystal's structure and ground state.", "The magnetic order is undecided, since the states that were compared may fill their orbitals differently.", "In its magnetic order, a distortion strains the crystal by up to 1.0% and shifts atoms by up to 0.02 Å, which is averaged out in the structure that is given.", "Calculated moments can open a gap as narrow as this crystal's in one that is really a metal, as r²SCAN's do in TaSe₂, though a real gap may also be wider."]}, "run_times": {"this_property": ["r²SCAN+U single point, 3 runs (26 atoms, 36 k-points, spin-polarised): 40 to 46 s each on 4 vCPUs (Intel Xeon), summing to 2.1 min.", "r²SCAN+U single point, 6 runs (26 atoms, spin-polarised): from 15 s (24 k-points) to 80 s (128 k-points) on 16 vCPUs (Intel Xeon), summing to 2.9 min.", "r²SCAN+U search for the lowest filling of the orbitals, 2 runs (26 atoms, 4 k-points, spin-polarised, light settings): 3.4 to 6.5 min each on 4 vCPUs (Intel Xeon).", "r²SCAN+U relaxation, 4 runs (26 atoms, spin-polarised): from 53 s (36 k-points, 8 steps) to 80 s (32 k-points, 10 steps) on 16 vCPUs (Intel Xeon), summing to 4.2 min.", "r²SCAN+U single point with band energies, 2 runs (26 atoms, 72 k-points, spin-polarised): 56 s (bands at 16 k-points) and 2.4 min (bands at 88 k-points) on 16 vCPUs (Intel Xeon).", "r²SCAN+U finite-difference Γ-point phonons with their ground state (26 atoms, 72 k-points, spin-polarised): 87 min on 16 vCPUs (Intel Xeon).", "r²SCAN+U single point with Berry-phase polarisation, 49 runs (26 atoms, spin-polarised): from 2.5 min (144 k-points) to 14 min (245 k-points) on 16 vCPUs, summing to 3.6 h.", "HSE06 single point (26 atoms, 18 k-points, spin-polarised): 21 min on 16 vCPUs (Intel Xeon).", "HSE06 DFPT permittivity and Born charges with their ground state (26 atoms, 18 k-points, spin-polarised): 4.2 h on 32 vCPUs (Intel Xeon).", "PBEsol+U single point, 4 runs (26 atoms, 24 k-points, spin-polarised): 38 to 83 s each on 4 vCPUs (Intel Xeon), summing to 3.9 min.", "PBEsol+U single point, 2 runs (26 atoms, spin-polarised): 33 s (72 k-points) and 76 s (128 k-points) on 16 vCPUs (Intel Xeon).", "PBEsol+U search for the lowest filling of the orbitals (26 atoms, 4 k-points, spin-polarised, light settings): 2.0 min on 4 vCPUs (Intel Xeon).", "PBEsol+U single point with band energies, 4 runs (26 atoms, 72 k-points, spin-polarised): from 32 s (bands at 16 k-points) to 2.1 min (bands at 88 k-points) on 16 vCPUs (Intel Xeon), summing to 5.5 min.", "PBEsol+U DFPT permittivity and Born charges with their ground state (26 atoms, 72 k-points, further k-points of its own for the field's response, spin-polarised): 48 min on 16 vCPUs (Intel Xeon).", "PBEsol+U relaxation, 2 runs (26 atoms, spin-polarised): 29 s (72 k-points, 2 steps) and 51 s (32 k-points, 9 steps) on 16 vCPUs (Intel Xeon).", "Together these used 239 vCPU-hours."]}}